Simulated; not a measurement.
{"formula": "TbIrIn", "space_group": "P-62m", "property": "surface energy and work function", "of": {"face": "(1 0 -1 0)", "termination": "Tb, with Ir at 0.48 Å beneath it as cut"}, "method": {"name": "r²SCAN on a slab", "program": "our DFT code", "known_error": "In our r²SCAN tests, work functions were 0.2 eV too low on average and up to 0.7 (37 faces of 16 crystals), and five elements' mean surface energies within 21% of measurement; compounds' are untested."}, "notes": ["The surface stress is rough: in our test on one face of a metal, it went from 0.8 to 1.9 N/m with the mesh and the thickness.", "The cut breaks 13.5 Tb–In (3.21 Å), 13.5 Tb–Ir (3.01 Å) and 6.8 Ir–In (2.82 Å) bonds per nm², for the two new faces together.", "The slab is bare and stoichiometric. A learned potential (PET-OMat) chose its cut and starting positions, from which r²SCAN relaxed it. A reconstruction may have been missed, and no other thickness was tried.", "The values leave out spin–orbit coupling.", "The remaining notes are on the crystal's structure and ground state.", "Tb is calculated as trivalent, with its 4f electrons held in the core, so their moment and levels are left out. Its PAW file is pslibrary's, regenerated with an added f projector that was set by agreement with VASP.", "The ground state's values with spin–orbit coupling are our DFT code's without it, plus the changes that VASP finds in r²SCAN, since our DFT code can't add it with our PAW files that hold 4f electrons in the core."], "structure": {"cell": {"a": 7.461, "c": 3.969}, "sites": [["Tb", "3f", 0.4071, 0, 0], ["Ir", "1a", 0, 0, 0], ["Ir", "2d", "1/3", "2/3", 0.5], ["In", "3g", 0.7448, 0, 0.5]], "relaxed_in": "r²SCAN", "starting_structure": "a calculated one from the Materials Project", "slab": {"atoms": 18, "thickness_A": 12.9, "surface_cell": {"a": 3.97, "b": 7.46, "gamma": 90.0}}}, "values": {"surface_energy_J_per_m2": 1.37, "work_function_eV": 3.21, "tensile_surface_stress_averaged_over_directions_N_per_m": 0.5, "outer_atoms_move_out_from_slab_middle_A": {"Tb": -0.21}}, "ground_state": {"method": "r²SCAN", "program": "our DFT code", "energy_above_hull_meV_per_atom": 0, "magnetic_order_without_4f_moments": "none"}, "run_times": {"this_property": ["The learned potential PET-OMat, first guess at the structure, which DFT may not use (9 atoms): 10 s on 4 vCPUs (AMD EPYC).", "The learned potential PET-OMat, screening and relaxations of candidate slabs, 3 runs (at most 112 atoms): from 21 s (1 face) to 2.6 min (10 faces) on 16 vCPUs (AMD EPYC), summing to 3.7 min.", "Our DFT code, r²SCAN relaxation in a fixed cell, 3 runs (cell with vacuum): from 28 s (18 atoms, 50 k-points, 5 steps) to 69 s (36 atoms, 25 k-points, 5 steps) on 16 vCPUs (AMD EPYC), summing to 2.1 min.", "Our DFT code, r²SCAN single point, 3 runs (cell with vacuum): from 28 s (27 atoms, 64 k-points) to 62 s (36 atoms, 49 k-points) on 16 vCPUs (AMD EPYC), summing to 2.2 min.", "Our DFT code, r²SCAN single point, 3 runs (9 atoms): from 39 s (1,088 k-points) to 2.6 min (1,232 k-points) on 4 vCPUs (AMD EPYC), summing to 5.7 min.", "Together these used 2.5 vCPU-hours.", "These runs were for 3 cuts of its faces together."]}}